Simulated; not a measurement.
{"material": "amorphous C₄₈B₂₆N₂₆ at 3.254 g/cm³", "nominal_atomic_percent": {"B": 26.0, "C": 48.0, "N": 26.0}, "how_its_cells_were_made": "Learned potentials (NEPs) cooled 6 melts of about 100 atoms (starting temperature 5300 to 5700 K) at 11 to 47 K/ps, at the stated density. Of several coolings of each, the amorphous one of lowest energy was annealed by the learned potential PET-MAD. The amorphous ones were 6 from NEP89. VASP, in r²SCAN+rVV10 without spin, then relaxed each glass's atoms at 0 K. Springs hindered gas molecules from forming while it was hot. The density is an input. So fast a quench leaves far more dangling bonds than a real film has, and the composition may really crystallise or unmix.", "cell": "Number 1 of 6. One cell's values scatter about the glass's.", "atoms_in_the_cell": {"B": 26, "C": 48, "N": 26}, "structure": {"method": "A learned potential's quench, last relaxed in r²SCAN+rVV10 by our DFT code.", "cubic_cell_side_angstrom": 8.543, "positions_angstrom": {"B": [[5.24, 4.26, 4.27], [6.77, 7.89, 5.08], [7.09, 5.88, 5.87], [1.01, 6.46, 6.3], [7.0, 5.79, 3.47], [5.22, 2.92, 1.31], [2.84, 1.53, 7.19], [1.79, 7.93, 7.99], [3.74, 4.75, 0.04], [4.76, 0.84, 5.66], [2.69, 8.08, 5.71], [4.09, 0.91, 2.16], [3.75, 8.23, 3.76], [3.77, 5.93, 4.79], [2.14, 1.61, 3.28], [1.8, 6.45, 3.99], [0.7, 2.47, 7.9], [0.03, 2.46, 1.73], [1.69, 1.18, 0.91], [3.08, 6.3, 7.16], [4.91, 2.82, 7.41], [4.89, 7.13, 6.43], [0.59, 0.07, 4.41], [1.71, 7.86, 2.15], [3.13, 3.02, 0.74], [4.38, 0.1, 8.1]], "C": [[7.58, 7.46, 7.8], [5.36, 1.85, 4.55], [8.12, 4.82, 7.39], [1.25, 4.5, 0.6], [3.18, 4.75, 7.19], [4.69, 5.98, 0.19], [7.41, 5.93, 1.21], [0.27, 4.21, 1.57], [1.28, 2.06, 5.55], [6.62, 2.57, 4.91], [5.32, 1.15, 3.27], [2.34, 4.28, 3.26], [6.37, 3.75, 2.07], [6.69, 8.35, 2.36], [1.42, 5.02, 5.62], [1.9, 4.15, 6.79], [5.8, 7.66, 1.33], [7.31, 2.43, 2.61], [5.96, 5.66, 8.01], [7.76, 4.38, 6.04], [6.09, 4.66, 3.16], [7.47, 0.26, 7.58], [2.56, 4.66, 1.0], [4.99, 4.94, 5.61], [4.08, 6.16, 2.48], [0.83, 4.1, 7.82], [7.54, 2.82, 3.93], [6.86, 3.3, 6.1], [0.83, 4.15, 2.89], [7.32, 4.47, 1.11], [2.41, 5.13, 4.52], [7.87, 7.77, 2.57], [6.77, 6.83, 0.25], [4.14, 4.08, 6.35], [8.08, 0.8, 6.4], [4.91, 6.49, 1.5], [5.98, 1.45, 0.93], [0.05, 3.75, 3.99], [2.78, 5.35, 2.27], [0.28, 4.37, 5.16], [7.17, 1.27, 0.09], [4.24, 3.01, 4.29], [6.88, 4.43, 8.16], [3.18, 2.87, 3.24], [2.31, 2.84, 6.09], [6.45, 1.26, 2.37], [3.52, 3.21, 5.51], [4.97, 0.35, 0.9]], "N": [[7.9, 0.22, 5.24], [7.75, 6.39, 2.36], [2.28, 0.23, 6.96], [3.84, 2.47, 1.98], [0.45, 8.29, 2.97], [4.17, 6.84, 3.66], [1.27, 1.86, 2.09], [2.21, 2.11, 8.44], [1.72, 6.6, 7.57], [5.66, 8.2, 5.85], [8.23, 2.01, 0.34], [7.08, 6.55, 4.64], [6.35, 3.24, 7.33], [1.33, 1.35, 4.49], [3.54, 6.84, 5.88], [4.39, 1.37, 7.13], [1.82, 6.43, 2.58], [5.75, 5.85, 6.53], [1.4, 7.42, 5.02], [0.36, 1.84, 6.55], [4.24, 7.17, 7.88], [1.59, 8.36, 0.76], [4.46, 3.4, 0.12], [2.86, 0.26, 2.75], [8.1, 6.41, 6.91], [3.55, 0.43, 4.96]]}}, "density": {"method": "It's an input.", "g_per_cm3": 3.25}, "pressure": {"method": "The static pressure at that density, in r²SCAN+rVV10 by our DFT code.", "known_error": "It was within 1.5 GPa of VASP's in 19 films. It depends on the quench, and isn't a prediction of a deposited film's stress.", "caution": "Some of these results are doubtful; see the notes after them.", "gpa": 32.1, "notes_on_the_results": {"caution": ["At this density the quenched network is strongly compressed, so the values below aren't those of a film that is free of stress."]}}, "thermal_conductivity": {"method": "Calculated by the harmonic theory of Allen and Feldman, in r²SCAN+rVV10 without spin, by our plane-wave PAW DFT code. That relaxed the cell's atoms again at its volume, to 0.003 eV/Å, and found its force constants by perturbation theory, at 500 eV and the k-point (¼, ¼, ¼). They were interpolated to 4×4×4 wavevectors. The long-ranged forces of the Born charges are left out in this cell, where the filled and empty levels at that k-point, which may be a defect's, lie within 0.5 eV, and the levels there are smeared by 0.05 eV. A mode's diffusivity sums its couplings to the others by the heat flux, and we gave that sum's delta function a Gaussian's standard deviation of 2.8 meV, which is four spacings of the lower half of the modes. The modes have Bose–Einstein statistics, and the structure is frozen at every temperature. Anharmonicity, the long free paths of sound waves, any electrons' heat and a film's interfaces are left out.", "known_error": "It failed its check, and can read far too low. For 17 films of silicon nitride, silicon and carbon at room temperature, it gave a median 0.7 of the measured value, and 0.4 to 1.0 for eight in ten. It told them apart no better than one constant does. Hydrogenated silicon came out at a third of the measured value, and a bulk diamond-like carbon at under a tenth. Three carbon films read 0.8 to 1.5 at room temperature, and 0.4 to 0.9 at 100 K.", "cautions": ["Some of these results are doubtful; see the notes after them."], "at_300_k_w_per_m_k": 2.15, "along_x_y_and_z_at_300_k_w_per_m_k": [2.0, 1.99, 2.46], "by_temperature_w_per_m_k": {"100 K": 0.456, "150 K": 0.894, "200 K": 1.36, "250 K": 1.78, "300 K": 2.15, "400 K": 2.71, "500 K": 3.08, "600 K": 3.33}, "notes_on_the_results": {"cautions": ["In this cell, halving or doubling the Gaussian changes the value at 300 K by 11%.", "In this cell, halving or doubling the Gaussian changes the value at 100 K by 38%."]}}, "run_times": ["r²SCAN+rVV10 relaxation, perturbation theory and Allen–Feldman sums in our DFT code (100 atoms): 310 s on 16 vCPUs (AMD EPYC)."]}